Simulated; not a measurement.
{"formula": "GaV4S8", "space_group": "F-43m", "property": "relaxed structure and ground state", "method": {"name": "LDA", "program": "dft", "in_general": "The crystal is relaxed with density functional theory in a plane-wave PAW code, using LDA, the local density approximation, with spin. DFT starts from a learned potential's guess (PET-MAD or PET-OMat) where that lies near the starting structure, and from the starting structure too where the guess goes far. A few collinear magnetic orders are tried wherever a moment survives, and the relaxation keeps the starting symmetry unless such an order lowers it. All this is at 0 K, for perfectly ordered crystals, without zero-point energy, spin–orbit coupling, a Hubbard U or long-range dispersion forces.", "caveats": ["Its PAW files were made for PBE, and in tests two programs' LDA formation energies typically differed by 0.01 eV per atom, and by 0.02 in oxides."]}, "values": {"volume_Å3_per_atom": 16.07, "density_g_per_cm3": 4.21, "formation_energy_eV_per_atom": -1.048, "band_gap_eV": 0.0, "magnetic_order": "none"}, "structure": {"cell": {"a": 9.419}, "sites": [["Ga", "4a", 0, 0, 0], ["V", "16e", 0.396, 0.396, 0.396], ["S", "16e", 0.1376, 0.1376, 0.1376], ["S", "16e", 0.631, 0.631, 0.631]], "relaxed_in": "LDA", "starting_structure": "a measured one from the Crystallography Open Database", "before_relaxation": {"space_group": "F-43m", "cell": {"a": 9.661}, "sites": [["Ga", "4a", 0, 0, 0], ["V", "16e", 0.394, 0.394, 0.394], ["S", "16e", 0.1358, 0.1358, 0.1358], ["S", "16e", 0.6293, 0.6293, 0.6293]]}}, "measured": ["Measured at an unlisted temperature: a = 9.661 Å (Pocha et al., Chemistry of Materials 12, 2882, 2000; COD 4002263). The relaxed volume is 7.3% smaller. In the measured cell, the relaxed fractional coordinates put every atom within 0.04 Å of its measured place."], "notes_on_the_results": {"notes": ["Relaxed GaV₄S₈: space group F-43m, 13 atoms in the primitive cell, 16.07 Å³ per atom, 4.21 g/cm³", "Neighbours: Ga has 4 S at 2.25 Å [GaS₄ tetrahedron]. V has 6 S (3 at 2.24 and 3 at 2.47 Å) and 3 V at 2.77 Å [VS₆ octahedron, uneven bonds, angles 74 to 102°]. S1 has 1 Ga at 2.25 Å and 3 V at 2.47 Å. S2 has 3 V at 2.24 Å. The shortest Ga–V distance is 3.98 Å.", "Formation energy: −1.048 eV per atom, from α-Ga (space group Cmce), bcc V (space group Im-3m) and orthorhombic S₈ (space group Fddd).", "Magnetism: no moments. No lower state came from starting with parallel or opposed spins.", "Band gap (LDA): none, so it is a metal. The density of states at the Fermi level, averaged over about 0.1 eV, is 0.59 per eV per atom."]}, "run_times": {"this_calculation": ["LDA single point, 9 runs: from 5 s (13 atoms, 6×6×6 k-mesh, light settings) to 22 s (26 atoms, 108 k-points, spin-polarised, light settings) on 4 vCPUs (AMD EPYC), summing to 1.8 min.", "LDA single point (26 atoms, 108 k-points, spin-polarised, light settings): 16 s on 16 vCPUs (Intel Xeon).", "LDA relaxation (13 atoms, 6×6×6 k-mesh, 5 steps): 9 s on 4 vCPUs (AMD EPYC).", "LDA single point with band energies (13 atoms, 6×6×6 k-mesh, bands at 45 k-points): 11 s on 4 vCPUs (AMD EPYC).", "Together these used 13 vCPU-minutes."]}}